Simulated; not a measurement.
{"fragment": "SiOC(CF3)(CHC(CF3)(O))", "formula": "SiC5HO2F6", "face": "Cu(111)", "about": "Part of a network of reactions for the thermal atomic layer deposition of Cu on itself. The slab was cut from the crystal at rev-vdW-DF2's lattice (a = 3.608 Å), and is 6.2 Å thick, with its lowest 50% of atoms held. In rev-vdW-DF2's tests of this slab with Cl, CO and an adatom, a finer k-mesh than the energies' moved an energy of adsorption by up to 0.02 eV (1.4%), a wider cell (where the site was the same) by 0.03 eV (2.2%), and more held layers by 0.04 eV (3.0%), where the percentages are of those energies' mean size.", "method": "Plane-wave PAW DFT. rev-vdW-DF2 made the structures and vibrations, from starts that learned potentials proposed, and r²SCAN+rVV10, optB88-vdW and RPBE are single points on those structures. optB88-vdW is close kin to rev-vdW-DF2, so their agreement shows little, and RPBE has no dispersion, so it binds large fragments too weakly. A star marks what is adsorbed. Each fragment is alone in its cell on a clean face, where a film that grows is crowded and rough. Energies are electronic, with no zero-point energy unless they say so. The slab is Cu100, with its lowest 50 atoms held, in a cell of 1.41 nm² by 25 Å, with a dipole correction. Its k-mesh is 2×2 shifted for structures and 3×3 shifted for energies, which are extrapolated from a Gaussian smearing of 0.2 eV. Each energy had a search for lower electronic states. rev-vdW-DF2's also tested for a magnet, and the other methods have spin only where it found one. Free molecules and solids were relaxed in rev-vdW-DF2 too, in cells and meshes of their own, and each method has one cutoff for them and the slab. Atoms count as bonded within 1.22 times the sum of their covalent radii plus 0.1 Å, and hollows of different stacking aren't told apart. Wavenumbers are with the slab held still, so by the reduced mass the stretch of a bond to one of its atoms is too low, by up to about half where that atom is much the lighter.", "search": "The learned potential PET-MAD relaxed 112 starts, which were made by docking it at random sites. It then tried 96 changes to the lowest. Another learned potential relaxed 144 more starts. DFT relaxed 4 of the proposed structures.", "known_errors": ["Against 9 binding energies of H, O and small molecules on Ru, Rh and Ir, derived from measurements, the mean absolute error was 0.33 eV (29% of the mean size) in rev-vdW-DF2, 0.49 (43%) in r²SCAN+rVV10, 0.33 (29%) in optB88-vdW and 0.29 (25%) in RPBE. In rev-vdW-DF2, all of them were too strong. RPBE's error is mostly that of NH₃ and two alkanes, which it binds too weakly or not at all. In rev-vdW-DF2, 7 differences between them of over 0.2 eV (0.61 on average) were 25% off, and 100% had the right sign. So rev-vdW-DF2 missed our pass mark (0.2 eV and 25%, with differences under 50% off and 85% right in sign). Trends between faces are barely tested. No measured case had a halogen, a precursor or a large ligand, or was on Mo or a compound.", "A random 75 early fragments were searched again, about three times as hard and from another seed. In rev-vdW-DF2 that found a state over 0.1 eV lower (3% of a mean formation energy) in 6 of them, by at most 0.8 eV. The larger ones among them had had about 50 to 65 starts on PET-MAD, where later ones have 112."], "first_starts_that_became_something_else_on_PET-MAD": {"cyclo[C(CF3)(CHC(CF3)(O))OSi]*": 32, "cyclo[C(CF3)CHC(CF3)OSiO]*": 10, "[O][C]([CH]1[Si]2[O][C]12[C]([F])([F])[F])[C]([F])([F])[F]*": 4, "cyclo[C(CF3)(O)CHC(CF3)OSi]*": 2, "others": 3}, "formation_energy_eV": {"reaction": "2 H2O(g) + 5 CH4(g) + SiH4(g) + 6 HF(g) → SiOC(CF3)(CHC(CF3)(O))* + 16.5 H2(g)", "rev-vdW-DF2": 9.3, "r²SCAN+rVV10": 9.58, "optB88-vdW": 9.0, "RPBE": 12.84, "range": "3.84 eV, 38% of their mean size (0.58 eV without RPBE)", "signs": "agree"}, "in_rev-vdW-DF2": {"bonded": "O to 2 Cu; C to 1 Cu; Si to 4 Cu", "bonds_to_the_slab_Å": {"O1–Cu(s)": [2.1, 2.1], "C2–Cu(s)": [2.1], "Si7–Cu(s)": [2.22, 2.23, 2.52, 2.62]}, "own_bonds_Å": {"O1–C2": 1.35, "C2–C3": 1.48, "C3–C5": 1.36, "C5–O6": 1.36, "O6–Si7": 1.69, "C5–C8": 1.52, "C8–F9": 1.35, "C8–F10": 1.35, "C8–F11": 1.36, "C2–C12": 1.54, "C12–F13": 1.36, "C12–F14": 1.36, "C12–F15": 1.36}, "bader_charge_e": -0.51, "bader_charges_e": {"O1": -1.04, "C2": 0.52, "C3": -0.03, "C5": 0.56, "O6": -1.33, "Si7": 1.05, "C8": 1.74, "F9": -0.63, "F10": -0.61, "F11": -0.63, "C12": 1.72, "F13": -0.61, "F14": -0.64, "F15": -0.65}, "work_function_eV": {"clean": 5.04, "with_it": 5.35}, "d_band_centre_of_the_bonded_atoms_when_clean_eV": -2.45, "largest_move_of_a_slab_atom_Å": 0.24, "wavenumbers_cm-1": "33 38 41 49 63 65 95 106 128 133 183 216 245 259 273 290 301 327 358 397 431 474 497 539 547 593 629 638 689 707 769 849 866 972 1024 1047 1059 1083 1110 1144 1196 1222 1312 1556 3096", "structure_Å": "O1 0.00 0.00 1.67; C2 -0.17 -1.29 2.06; C3 -1.48 -1.71 2.60; H4 -1.55 -2.77 2.85; C5 -2.53 -0.95 3.02; O6 -2.65 0.40 2.95; Si7 -3.10 1.29 1.59; C8 -3.72 -1.59 3.71; F9 -3.67 -2.94 3.70; F10 -3.80 -1.18 5.00; F11 -4.89 -1.22 3.11; C12 0.95 -1.80 2.98; F13 0.83 -1.24 4.21; F14 0.91 -3.14 3.14; F15 2.19 -1.47 2.54; Cu(s) -1.29 0.41 0.07; Cu(s) 1.35 0.34 0.09; Cu(s) 0.05 -2.00 0.10; Cu(s) -3.86 0.14 -0.15; Cu(s) -4.95 2.44 0.14; Cu(s) -2.38 2.71 0.02"}, "doubts": ["Some of these results are doubtful; see the notes after them."], "notes_on_the_results": {"doubts": ["In DFT 3 of its 4 starts didn't stay whole, and the lowest of those became cyclo[C(CF3)CHC(CF3)OSiO]*, so this minimum may be a high and short-lived one, whose energy is no guide to how strongly the face binds it."]}, "run_times": ["a search for a fragment's poses with the learned potential PET-MAD (115 atoms): 1,312 s on 16 vCPUs (Intel Xeon).", "relaxations with a learned potential, and not DFT (115 atoms): 44 s on one shared H100.", "rev-vdW-DF2 relaxation of a slab, 5 runs (100 to 115 atoms): 52 to 3,190 s each on 16 vCPUs (AMD EPYC, Intel Xeon).", "rev-vdW-DF2 single point on a slab, with a search for lower electronic states, 3 runs (100 to 115 atoms): 39 to 812 s each on 16 vCPUs (AMD EPYC, Intel Xeon).", "r²SCAN+rVV10 single point on a slab, with a search for lower electronic states, 2 runs (100 to 115 atoms): 264 to 356 s each on 16 vCPUs (AMD EPYC).", "optB88-vdW single point on a slab, with a search for lower electronic states, 2 runs (100 to 115 atoms): 194 to 857 s each on 16 vCPUs (Intel Xeon).", "RPBE single point on a slab, with a search for lower electronic states, 2 runs (100 to 115 atoms): 118 to 121 s each on 16 vCPUs (AMD EPYC, Intel Xeon).", "rev-vdW-DF2 force constants of an adsorbate by finite differences in the DFT code, 3 runs (115 atoms): 1,303 to 6,855 s each on 16 vCPUs (AMD EPYC, Intel Xeon)."]}